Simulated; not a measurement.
{"formula": "CuScSnTe3", "space_group": "C2/m", "property": "relaxed structure and formation energy", "method": {"name": "r²SCAN+rVV10", "program": "our DFT code"}, "notes": ["A learned potential took the relaxation's first steps, and DFT finished it. No distortion of lower symmetry was looked for, except any that an order of spins or orbitals brings, so the crystal may be unstable against one.", "The values with spin–orbit coupling rest on a further run, with no atom moved. All the others leave it out. In our tests on six compounds, our DFT code and VASP differed by 0.01 eV per atom on average in the coupling's effect on the formation energy.", "The hull is built from a list of measured and predicted phases of these elements, in the same method. Most of those were relaxed by a learned potential and then loosely by DFT, which in a few left the potential's cell as it was.", "In our tests the cohesive energies of 22 transition metals missed by 0.4 eV per atom on average, and a compound carries its elements' errors in proportion.", "A label such as Te1 counts that element's sites, in the structure's order.", "The formation energy is relative to fcc Cu, hcp Sc (ferromagnetic in r²SCAN+rVV10, unlike the real metal; the moments lower that metal by about 40 meV per Sc atom), grey Sn and trigonal Te.", "Our list of phases has no other structure of this formula, so none was compared.", "r²SCAN+rVV10 puts Cu's and Ag's filled d levels too high, so such a compound's gap is typically 0.6 to 1.1 eV too narrow, and can close."], "caution": "Some of these results are doubtful; see the notes after them.", "values": {"formation_energy_eV_per_atom": -0.612, "energy_above_hull_meV_per_atom": 102, "cohesive_energy_eV_per_atom": 3.83, "band_gap_eV": 0.26, "gap_is_direct": false, "least_direct_gap_eV": 0.83, "density_g_per_cm3": 6.25, "volume_Å3_per_atom": 26.99, "magnetic_order": "none", "formation_energy_with_spin_orbit_eV_per_atom": -0.601, "band_gap_with_spin_orbit_eV": 0.2, "least_direct_gap_with_spin_orbit_eV": 0.73, "dimensions_of_bonding": 3, "is_polar": false, "nearest_neighbours_Å": {"Cu–Te": 2.57, "Sc–Te": 2.89, "Sn–Te": 3.12}, "neighbours": {"Cu": "4 Te (1 at 2.57, 2 at 2.71 and 1 at 2.77 Å) and 2 Sc at 3.33 Å [CuTe₄ tetrahedron, angles 96 to 117°]", "Sc": "6 Te at 2.89 to 2.99 Å and 2 Cu at 3.33 Å [ScTe₆ octahedron, angles 81 to 98°]", "Sn": "7 Te (6 at 3.12 to 3.23 and 1 at 3.64 Å)", "Te1": "2 Cu at 2.77 Å (180° apart) and 4 Sn at 3.12 Å", "Te2": "4 Cu at 2.71 Å and 2 Sc at 2.97 Å", "Te3": "3 Sc (2 at 2.92 and 1 at 2.99 Å) and 2 Sn at 3.15 Å", "Te4": "1 Cu at 2.57 Å, 2 Sc at 2.89 Å and 3 Sn (2 at 3.23 and 1 at 3.64 Å)"}, "shortest_distances_of_other_pairs_Å": {"Cu–Cu": 3.49, "Cu–Sn": 3.76}, "lowest_mixture_of_other_formulas": [{"formula": "Sc2Te3", "space_group": "Fddd", "share_of_atoms": 0.417, "formation_energy_eV_per_atom": -1.442, "structure_is_from": "the Materials Project"}, {"formula": "SnTe", "space_group": "Fm-3m", "share_of_atoms": 0.267, "formation_energy_eV_per_atom": -0.283, "structure_is_from": "the Materials Project"}, {"formula": "Cu5Sn2Te7", "space_group": "C2", "share_of_atoms": 0.233, "formation_energy_eV_per_atom": -0.16, "structure_is_from": "the Materials Project"}, {"formula": "Cu", "share_of_atoms": 0.083}], "energy_above_that_mixture_meV_per_atom": 102}, "structure": {"cell": {"a": 19.02, "b": 4.162, "c": 8.373, "beta": 102.24}, "sites": [["Cu", "4i", 0.0441, 0, 0.705], ["Sc", "4i", 0.3405, 0, 0.4152], ["Sn", "4i", 0.3753, 0, 0.9277], ["Te", "2a", 0, 0, 0], ["Te", "2d", 0, 0.5, 0.5], ["Te", "4i", 0.1796, 0, 0.3537], ["Te", "4i", 0.1794, 0, 0.8303]], "relaxed_in": "r²SCAN+rVV10", "before_relaxation": {"source": "a calculated one from the Open Quantum Materials Database", "space_group": "C2/m", "cell": {"a": 19.039, "b": 4.184, "c": 8.486, "beta": 101.97}, "sites": [["Cu", "4i", 0.0443, 0, 0.7066], ["Sc", "4i", 0.3408, 0, 0.4151], ["Sn", "4i", 0.3732, 0, 0.9271], ["Te", "2a", 0, 0, 0], ["Te", "2d", 0, 0.5, 0.5], ["Te", "4i", 0.1796, 0, 0.3554], ["Te", "4i", 0.1814, 0, 0.8304]]}}, "notes_on_the_results": {"notes": ["With a gap as narrow as this crystal's, r²SCAN+rVV10 can put the wrong valley lowest, as it does in Ge.", "Through its 4 Te, Cu shares edges with 1 Cu, 2 Sc and 2 Sn, and corners with 5 Cu (Cu–Te–Cu 100 to 180°), 2 Sc and 3 Sn. Through its 6 Te, Sc shares edges with 2 Cu, 4 Sc and 4 Sn, and corners with 2 Cu, 1 Sc (Sc–Te–Sc 180°) and 4 Sn. Through its 7 Te, Sn shares faces with 2 Sn, edges with 2 Cu, 4 Sc and 3 Sn, and corners with 3 Cu, 4 Sc and 2 Sn.", "No moments survive from a start with parallel spins.", "The band gap is indirect, from the zone-boundary point k = (1, 0, −0.5) to a point near k = (0.22, 0.39, 0.18). The least direct gap lies at Γ. Here k is in the reciprocal axes of the conventional cell."], "on_the_method": {"known_error": "On compounds with a large volume per atom in our tests, it missed measured formation enthalpies by 0.06 eV per atom and volumes by 1.7% on average. Its competing phases and elements may have used any of our builds. Put on one zero, their energies agreed within 0.13 meV per atom in nine of ten, but about one magnetic run in fifty ended in another state."}}, "run_times": {"relaxation_and_ground_state": ["The learned potential PET-MAD, first guess at the structure, which DFT may not use (12 atoms): 8 s on 4 vCPUs (AMD EPYC).", "Our DFT code, r²SCAN+rVV10 single point, 2 runs (12 atoms, 36 k-points): 12 s and 20 s (spin-polarised) on 4 vCPUs (Intel Xeon).", "Our DFT code, r²SCAN+rVV10 single point, 2 runs (12 atoms): 12 s (160 k-points) and 16 s (135 k-points) on 16 vCPUs (Intel Xeon).", "Our DFT code, r²SCAN+rVV10 relaxation (12 atoms, 60 k-points, 5 steps): 13 s on 16 vCPUs (Intel Xeon).", "Our DFT code, r²SCAN+rVV10 single point with band energies, 3 runs (12 atoms, 80 k-points): from 10 s (bands at 15 k-points) to 37 s (bands at 148 k-points) on 16 vCPUs (Intel Xeon), summing to 64 s.", "Our DFT code, r²SCAN+rVV10+SOC single point with band energies (12 atoms, 36 k-points, bands at 11 k-points): 18 s on 16 vCPUs (Intel Xeon).", "Together these used 35 vCPU-minutes."]}}